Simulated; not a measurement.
{"material": "amorphous Ge₅Se₅₈Te₃₇", "family": "infrared chalcogenide glasses", "design": {"base": "Se", "second": "Te", "second_percent": 37, "third": "Ge", "third_percent": 5, "fourth": null, "fourth_percent": 0}, "nominal_atomic_percent": {"Ge": 5.0, "Se": 58.0, "Te": 37.0}, "method": "One cell of this glass. A learned potential (a NEP) made a melt of about 100 atoms at 1400 K. The DFT code then cooled it on r²SCAN+rVV10's own forces, from 1200 to 300 K at 14 K/ps under 0.3 GPa, at Γ, with large-core PAW datasets, a cutoff of 300 eV, a smearing of 0.15 eV, steps of 10 fs and a loose convergence of the electrons. It then relaxed the atoms and the volume at 0 K, with its usual datasets. One cell's values scatter about the glass's. The load was chosen to bring six trial glasses near their measured densities when a learned potential cooled them. So fast a quench leaves more disorder than a real glass has, and the composition may really crystallise or unmix. The DFT code calculated the cells in r²SCAN+rVV10 at Γ, without spin. A cell counts as relaxed if no force is over 0.15 eV/Å. A learned potential proposes how the ions follow a strain or a field, and directions in which it slides are pinned. That can leave one cell's modulus a fifth too high. The moduli are Voigt's averages, an upper bound. Neighbours are counted within 0.4 Å of the sum of their covalent radii but not across four-membered rings, and their means are over the atoms. The mean bond length averages each kind of bond's median. The formation energy is from the elements' crystals, in the same build and at the same cutoff but on their own k-meshes, with no correction. The electrons' responses are plain r²SCAN's. ε∞ and the Born charges are by perturbation theory, on a shifted 2×2×2 mesh. The spectrum is the DFT code's, of independent electrons on a 2×2×2 mesh, with the empty bands raised by HSE06's shift. Tauc's line is fitted where α is 100,000 to 400,000 per cm. The index is at 1550 nm, from that spectrum alone. The index leaves out the defects' absorption, below the Tauc gap or under 0.25 eV in r²SCAN. From that cut up to the foot of the range of Tauc's fit, or to 0.2 eV above the cut if that is higher, ε₂ is capped by a curve of Tauc's form, (1 − cut/E)², which is scaled to meet the spectrum there, so that ε₂ falls to zero with no step. That shape is a choice. The cut, and the share of ε₂ that the cap keeps, are the whole glass's. A nearly gapless cell's index can be a fifth from the others'. In plain r²SCAN this cell's gap is 0.54 eV at Γ, but 0.17 eV on the spectrum's mesh, so a gap at Γ overstates its band gap.", "check_against_measurements": "None of these values has been checked against measurements.", "atoms_in_the_cell": {"Ge": 5, "Se": 58, "Te": 37}, "density_g_per_cm3": 4.896, "youngs_modulus_gpa": null, "mean_coordination": 2.18, "mean_bond_length_angstrom": 2.542, "formation_energy_ev_per_atom": 0.058, "refractive_index": 3.34, "tauc_gap_ev": 0.938, "bulk_modulus_gpa": null, "shear_modulus_gpa": null, "hse06_gap_between_levels_at_gamma_ev": 0.832, "failures": ["It gave no response to a field. Its gap in r²SCAN is under 0.25 eV, at Γ or on a 2×2×2 mesh, which is too narrow for a response to a field."], "structure_relaxed_by_dft": {"cubic_cell_side_angstrom": 14.855, "positions_angstrom": {"Ge": [[5.478, 0.022, 14.037], [4.373, 4.86, 5.749], [2.774, 10.057, 3.232], [14.614, 8.823, 3.515], [5.997, 5.358, 2.759]], "Se": [[8.683, 5.865, 10.184], [8.994, 8.449, 11.33], [9.881, 12.969, 4.705], [7.365, 11.023, 9.246], [9.292, 0.145, 5.946], [12.426, 14.267, 14.081], [12.053, 1.336, 4.091], [4.83, 14.51, 9.905], [2.26, 5.61, 6.668], [7.402, 5.925, 0.899], [14.85, 14.734, 5.934], [2.265, 5.458, 2.513], [8.15, 2.248, 1.801], [6.888, 1.754, 13.198], [7.273, 4.118, 4.422], [0.196, 12.919, 11.451], [10.323, 13.615, 9.269], [4.353, 6.514, 9.098], [5.189, 13.017, 6.921], [8.407, 13.975, 7.829], [1.162, 5.742, 13.997], [0.785, 10.309, 1.882], [14.015, 1.835, 1.193], [14.429, 4.39, 8.946], [4.658, 8.937, 2.197], [6.019, 5.215, 13.969], [13.192, 7.24, 11.726], [12.874, 9.732, 4.839], [3.195, 0.333, 13.542], [4.507, 9.216, 7.041], [3.249, 11.135, 0.009], [5.855, 5.866, 7.401], [10.498, 8.095, 14.697], [9.991, 6.82, 5.265], [6.037, 12.806, 12.95], [12.434, 9.423, 14.816], [13.424, 7.521, 7.53], [5.121, 14.831, 1.515], [11.603, 3.978, 12.154], [1.949, 1.676, 10.658], [9.049, 13.345, 0.515], [2.48, 12.465, 11.698], [3.51, 4.418, 9.785], [8.875, 1.628, 14.496], [5.606, 11.351, 14.723], [2.796, 7.339, 14.676], [4.089, 4.051, 2.112], [0.047, 2.097, 13.877], [14.012, 6.869, 2.294], [13.202, 11.984, 8.342], [0.582, 9.981, 9.701], [3.509, 12.268, 3.644], [5.361, 3.419, 10.881], [1.041, 14.021, 2.32], [6.898, 9.181, 10.599], [12.029, 3.285, 1.14], [1.736, 1.202, 3.156], [0.681, 7.903, 8.674]], "Te": [[11.537, 8.547, 8.866], [1.142, 4.237, 4.768], [9.685, 4.747, 3.835], [1.117, 11.786, 7.932], [14.396, 2.291, 10.364], [13.55, 5.479, 4.431], [2.47, 2.855, 13.912], [3.96, 0.811, 4.485], [12.634, 14.266, 7.371], [2.486, 10.061, 12.678], [14.623, 12.816, 4.337], [8.568, 9.516, 13.857], [8.374, 11.051, 1.556], [13.822, 3.223, 6.741], [8.458, 3.891, 8.293], [3.987, 11.097, 8.475], [10.429, 12.875, 13.255], [10.715, 10.679, 7.281], [13.138, 9.7, 12.375], [0.778, 6.482, 11.549], [5.73, 11.72, 4.868], [8.921, 8.723, 3.904], [2.68, 0.099, 8.666], [10.867, 2.617, 8.775], [1.759, 8.75, 5.216], [4.787, 7.256, 13.099], [7.963, 9.925, 6.98], [11.801, 13.956, 3.257], [14.419, 12.738, 13.974], [12.47, 5.067, 14.306], [10.369, 0.834, 10.807], [5.358, 7.451, 4.19], [9.076, 4.517, 12.26], [11.051, 10.353, 3.045], [3.491, 2.217, 6.745], [6.479, 1.772, 9.279], [7.318, 0.035, 2.808]]}}, "notes_on_the_results": {"why_null": "Values of youngs_modulus_gpa, bulk_modulus_gpa and shear_modulus_gpa that aren't known to be sound are left out."}, "run_times": ["melt and quench on a learned NEP in LAMMPS, and an anneal on PET-MAD-S 1.6, of which only 4 hot melts are used here, 6 runs (100 atoms): 928 to 1,605 s each on 4 vCPUs (AMD EPYC).", "r²SCAN+rVV10 dynamics in the DFT code, for one of a quench's four stages, 16 runs (100 atoms): 182 to 308 s each on one H100.", "r²SCAN+rVV10 relaxation, 4 runs (100 atoms): 319 to 500 s each on 8 vCPUs (Intel Xeon).", "r²SCAN optical spectrum and HSE06 levels in the DFT code, 4 runs (100 atoms): 138 to 375 s each on 16 vCPUs (AMD EPYC, Intel Xeon).", "r²SCAN+rVV10 elastic constants in the DFT code, with the ions' moves proposed by the learned potential PET-MAD-S 1.6, 4 runs (100 atoms): 266 to 748 s each on 16 vCPUs (AMD EPYC, Intel Xeon).", "r²SCAN response to a field in the DFT code, 3 runs (100 atoms): 23 to 26 s each on one H100.", "r²SCAN+rVV10 force constants in the DFT code, along moves proposed by the learned potential PET-MAD-S 1.6, 3 runs (100 atoms): 201 to 493 s each on 16 vCPUs (AMD EPYC, Intel Xeon)."]}